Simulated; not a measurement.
{"formula": "NiTe", "space_group": "R-3m", "property": "orbital make-up of the electronic states", "method": {"name": "r²SCAN+rVV10, with Löwdin's projections of the states", "program": "our DFT code", "known_error": "In our tests on 61 crystals, our DFT code and VASP agreed within 0.05 eV on a centre and 1 point on a share nine times in ten, but another choice of orbitals often changes a share by 10 to 60% of itself, and typically moves a centre by 0.1 eV, or by 0.3 for an early metal's d and 0.7 for a metal's p."}, "notes": ["Our DFT code projects the states on free atoms' orbitals, made orthogonal by Löwdin's method, and our own script averages over energy, so counts and shares are approximate.", "A shell's centre is the mean energy of the middle 80% of its filled states, over all its element's atoms, and its marks are the means around their 10% and 90% points. Its count includes its share of the bonds, so a formally empty shell has one too.", "Energies are from the Fermi level, and states are counted down to −12 eV, or −17 for Te 5s and Te 5p. A shell may have gaps between its marks, so its centre is a mean and needn't be a level. Weight in a distant band can pull a mark far out, and the centre too.", "Densities of states are of both spins, and are converged to about 5%, except beside narrow peaks and in dips. Those at the Fermi level are averaged over about 0.1 eV, so beside a steep edge they take in its tail.", "The rest of the states lies in shells that aren't named, such as most elements' outer s, or in no orbital, as between the atoms. Most metals' empty p shells aren't projected on, so their neighbours' counts and shares take in part of that weight.", "These states are calculated without spin–orbit coupling, which would split Te 5p.", "The remaining notes are on the crystal's structure and ground state.", "A real form can lie above another if it is made at high pressure or temperature. DFT can also misrank two forms, as r²SCAN puts rutile above anatase, and hcp Co above bcc."], "caution": "The crystal's structure or ground state is in some doubt; see the notes after the results.", "structure": {"cell": {"a": 3.821, "c": 19.919}, "sites": [["Ni", "6c", 0, 0, 0.1316], ["Te", "6c", 0, 0, 0.2577]], "relaxed_in": "r²SCAN+rVV10", "starting_structure": "a calculated one from the Materials Project"}, "values": {"filled_shells": {"Ni 3d": {"electrons_per_atom": 8.9, "centre_eV": -1.99, "lower_mark_eV": -3.7, "upper_mark_eV": -0.7}, "Te 5s": {"electrons_per_atom": 1.8, "centre_eV": -11.87, "lower_mark_eV": -12.8, "upper_mark_eV": -7.4}, "Te 5p": {"electrons_per_atom": 4.3, "centre_eV": -3.71, "lower_mark_eV": -5.6, "upper_mark_eV": -0.9}}, "states_at_the_fermi_level_per_eV_per_atom": 0.68, "mean_states_per_eV_per_atom_in_ranges_from_the_fermi_level": {"−1.5 to 0 eV": 1.36, "−0.3 to 0 eV": 0.75, "0 to 0.3 eV": 0.57, "0 to 1.5 eV": 0.59}, "shares_at_the_fermi_level_percent": {"Ni 3d": 51, "Te 5p": 41, "Te 5s": 2, "the rest": 7}, "states_at_the_fermi_level_per_eV_per_atom_of_its_element": {"Ni 3d": 0.69, "Te 5s": 0.022, "Te 5p": 0.56}}, "ground_state": {"method": "r²SCAN+rVV10", "program": "our DFT code", "energy_above_hull_meV_per_atom": 26, "magnetic_order": "none"}, "notes_on_the_results": {"notes": ["Within 1.5 eV of the Fermi level the density of states, per eV and atom and averaged over about 0.1 eV, is highest (2.85) at −1.45 eV. It stays above half of that from −1.63 to −1.23 eV. Within 1.5 eV of the Fermi level it is lowest (0.37) at the upper end of that range.", "The remaining notes are on the crystal's structure and ground state.", "The crystal lies 26 meV per atom above another structure of this formula, one built by analogy with a form of NiSe, in space group R3m."]}, "run_times": {"this_property": ["Our DFT code, r²SCAN+rVV10 single point with density of states (4 atoms, 11×11×11 k-mesh, 20×20×20 k-mesh for the density of states): 11 s on 16 vCPUs (AMD EPYC)."]}}